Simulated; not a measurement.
{"material": "amorphous SiO₂/largely crystalline HfO₂ with an oxide layer of 50% In and 50% Ti", "family": "dipole layers between amorphous silica and largely crystalline hafnia", "design": {"dopant": "In", "codopant": "Ti", "share": 50}, "added_cations_1e14_per_cm2": {"In": 3.63, "Ti": 3.63}, "method": "Learned potentials made this structure. NEP89 quenched the two films, and PET-MAD relaxed them, and then, with every mass set to 25 u, melted the middle of the stack at 5000 K, held it at 3200 K for 4.5 ps, cooled it to 1400 K in 9 ps and then to 100 K, and relaxed it. r²SCAN at 500 eV (PAW, Γ point, dipole correction) then relaxed it for up to 12 steps, towards 0.12 eV/Å. Atoms tagged 0 stayed where the potentials put them, and those tagged 2 moved as one body. The undoped stacks' and crystalline oxides' values were calculated beforehand in the DFT code, with the same PAW files. A threshold shift is the vacuum step of a blank, which is the same stack with a layer of HfO₂, less this stack's.", "check_against_measurements": "This method missed its check: for six elements, differences between mean shifts were 0.32 V off, where 0.25 was allowed and predicting no change gives 0.44. That supports a large change's direction, and not its size. The other quantities are unchecked. No measured shift was compared for In. Measured with Ti alone, in other stacks: about +0.25 V for 1 nm of its oxide (Maeng et al., Applied Physics Letters 96, 082905, 2010).", "limits": "There is no silicon channel, gate metal or fixed charge, and the layer was put at the interface by hand. The potentials have no explicit long-range electrostatics. PET-MAD's energies favour large dipoles more than r²SCAN's do, so it probably exaggerates differences between layers. The slab's free faces can set its gap. The melt's height is fixed by an assumed volume for each oxide, which the added thickness mostly repeats.", "note": "This is one small glass. Its step scatters from glass to glass by 0.6 to 1.2 V, depending on the layer, so only the mean of many is a prediction. A state's shares are as the DFT code divides it among the atoms, and another division would give other shares.", "zero_of_the_shifts": "The blank only adds HfO₂ to HfO₂, which should shift nothing, yet its vacuum step lies 0.26 ± 0.05 V from that of the stack with no layer, for an unknown cause. So the zero of these shifts is unsure by about that much, and those from the blank were mostly more negative than the measured ones. This layer's mean shift is negative from the blank and positive from the stack with no layer, so the calculation doesn't show which way it moves a threshold.", "threshold_shift_of_all_cells_V": {"mean": -0.048, "standard_error": 0.059, "cells": 126, "mean_from_the_stack_with_no_layer": 0.223}, "r2SCAN": {"vacuum_step_hafnia_less_silica_eV": -1.083, "slab_gap_eV": 2.706, "highest_filled_state_shares": {"O": 0.96, "Si": 0.0, "Hf": 0.04, "In": 0.0, "Ti": 0.0}, "lowest_empty_state_shares": {"O": 0.23, "Si": 0.01, "Hf": 0.01, "In": 0.04, "Ti": 0.71}, "threshold_shift_V": -0.593, "largest_force_left_eV_per_angstrom": 0.103, "dopants": {"In": {"effective_coordination_number": 4.55, "oxygen_bond_angstrom": 2.099, "share_of_its_oxygens_on_Si": 0.59, "share_of_its_oxygens_on_Hf": 0.35}, "Ti": {"effective_coordination_number": 4.07, "oxygen_bond_angstrom": 1.838, "share_of_its_oxygens_on_Si": 0.38, "share_of_its_oxygens_on_Hf": 0.56}}, "Si_O_Si_bridges": 40, "oxygens_on_one_Si": 16, "O_O_bonds": 0}, "structure_from_the_learned_potentials": {"cell_angstrom": [10.5, 10.5, 29.0], "elements": "O O O O Si O O Si Si Si O O Si O O O O Si Si O O O O O Si Si O Si O O O O O Si Si Si O Si Si Si Si O O O O O O Si O O O O O O O O O O Si Si Si O O Si O O Si O O O Si O O O Hf O O Hf O O O Hf O O Hf O Hf Hf O O O O Hf Hf Hf O O O Hf Hf O O O O O O O Hf Hf Hf Hf O O Hf Hf O O O O Hf O O Hf Hf O Hf O Hf O O O Hf O O O O O O Hf O O O O O In Ti Ti O O O O Ti O In O O O O O O In In O O Ti O", "tags": "0100101111100111011011101001101010000000011100100110101000010000011011102121121212222122211211122112222222111111122211111211211212121212222212111111111111111111111111", "positions_angstrom": [[6.782, 2.084, 7.473], [7.185, 7.695, 10.644], [2.41, 1.189, 8.27], [6.141, 0.869, 5.233], [2.012, 6.094, 11.855], [6.708, 7.78, 6.501], [2.732, 1.982, 17.475], [8.25, 6.36, 14.759], [10.336, 5.075, 9.76], [1.345, 9.894, 13.406], [4.019, 2.704, 12.704], [4.824, 8.987, 5.354], [7.979, 6.825, 6.919], [5.834, 4.472, 11.985], [4.768, 6.164, 9.712], [1.083, 5.683, 10.599], [10.348, 5.186, 8.155], [2.247, 0.613, 9.758], [8.529, 7.355, 9.854], [9.706, 1.882, 7.875], [1.103, 1.376, 10.629], [4.539, 9.202, 10.668], [9.646, 8.372, 10.444], [5.014, 4.557, 7.67], [4.974, 0.256, 10.865], [10.426, 5.354, 6.539], [1.465, 5.712, 6.087], [0.172, 2.516, 11.353], [2.004, 9.527, 9.4], [2.702, 5.34, 8.365], [10.22, 3.528, 10.183], [10.083, 3.88, 5.983], [1.188, 3.221, 12.445], [9.359, 0.531, 8.71], [7.016, 2.098, 5.86], [4.957, 0.007, 5.961], [5.346, 5.989, 5.411], [6.513, 0.741, 8.33], [1.21, 9.049, 7.993], [5.143, 7.518, 6.021], [9.977, 2.309, 6.329], [5.111, 7.977, 12.778], [7.308, 5.52, 15.781], [1.223, 6.33, 13.233], [9.336, 6.486, 6.044], [7.905, 10.429, 8.348], [3.548, 0.975, 10.642], [2.366, 6.455, 7.238], [0.948, 1.643, 5.994], [2.858, 9.591, 12.858], [6.042, 0.926, 9.864], [7.331, 5.355, 7.109], [1.082, 9.159, 14.818], [8.602, 1.874, 5.52], [4.044, 3.672, 10.087], [1.222, 7.476, 7.783], [6.362, 3.542, 5.46], [3.753, 7.246, 6.884], [2.174, 0.802, 6.674], [3.78, 8.569, 11.967], [5.979, 4.816, 6.39], [10.334, 9.829, 8.268], [5.356, 10.391, 7.559], [4.13, 4.898, 8.986], [1.809, 9.721, 6.646], [2.769, 7.458, 11.446], [4.318, 3.957, 11.681], [3.577, 0.885, 5.853], [9.313, 0.506, 10.331], [3.251, 5.08, 12.154], [9.469, 9.711, 11.311], [8.545, 7.534, 8.239], [7.625, 5.692, 21.94], [9.222, 1.66, 19.866], [2.373, 6.811, 22.237], [5.775, 1.75, 16.377], [0.468, 3.446, 17.836], [9.375, 1.559, 22.238], [6.645, 3.121, 14.466], [7.622, 8.218, 21.748], [7.933, 0.349, 17.574], [4.123, 4.227, 23.337], [4.115, 2.971, 21.754], [5.873, 8.184, 23.7], [2.372, 1.562, 22.238], [5.749, 3.563, 18.527], [5.875, 6.81, 22.232], [4.122, 9.476, 23.335], [2.376, 5.377, 23.767], [0.197, 7.763, 17.791], [6.454, 8.907, 18.999], [0.62, 8.217, 21.751], [7.641, 7.274, 19.658], [2.597, 4.076, 16.955], [3.909, 5.996, 19.581], [5.876, 5.376, 23.761], [0.621, 2.968, 21.756], [9.008, 9.157, 19.656], [6.294, 3.856, 16.427], [5.874, 1.56, 22.237], [9.374, 2.932, 23.709], [2.371, 8.184, 23.706], [5.873, 0.124, 23.764], [2.374, 0.126, 23.765], [4.123, 0.445, 21.945], [7.623, 2.968, 21.753], [5.786, 6.594, 20.187], [2.114, 0.49, 16.155], [7.642, 0.02, 19.484], [0.736, 1.502, 19.11], [4.21, 2.14, 19.202], [2.412, 1.838, 20.124], [4.395, 4.27, 16.227], [0.623, 9.473, 23.336], [7.624, 9.472, 23.334], [9.374, 0.122, 23.765], [3.245, 4.244, 18.879], [2.654, 9.222, 16.867], [9.522, 6.833, 20.2], [0.438, 8.285, 19.658], [2.255, 6.977, 20.083], [7.624, 0.443, 21.947], [0.978, 7.584, 16.112], [7.53, 3.431, 19.45], [9.372, 8.181, 23.703], [4.478, 8.976, 17.931], [4.14, 7.015, 17.99], [7.625, 4.226, 23.333], [6.192, 1.61, 20.06], [9.372, 5.375, 23.763], [5.542, 9.308, 16.367], [0.624, 4.224, 23.34], [1.068, 10.124, 19.223], [5.872, 2.935, 23.705], [5.571, 0.262, 12.389], [0.624, 0.441, 21.946], [0.625, 5.69, 21.947], [2.372, 2.935, 23.71], [9.375, 6.809, 22.234], [4.115, 8.22, 21.751], [7.77, 5.306, 19.111], [4.122, 5.694, 21.946], [8.117, 3.078, 17.506], [7.508, 7.698, 14.148], [5.851, 6.428, 11.369], [6.81, 9.148, 13.262], [2.346, 2.403, 13.662], [4.34, 0.268, 18.715], [0.262, 9.72, 12.262], [1.695, 5.745, 16.169], [8.978, 5.834, 10.227], [6.654, 0.21, 16.322], [8.158, 9.66, 12.257], [8.265, 3.421, 13.337], [1.225, 0.925, 13.996], [6.981, 0.035, 14.5], [0.262, 1.052, 16.959], [3.487, 1.192, 14.825], [9.747, 6.751, 15.363], [9.353, 2.174, 12.238], [5.356, 1.578, 14.026], [0.392, 4.959, 14.434], [1.922, 3.426, 15.035], [9.685, 3.369, 15.105], [9.775, 2.674, 16.77], [8.758, 5.398, 13.502]]}, "structure_after_r2SCAN": {"cell_angstrom": [10.5, 10.5, 29.0], "elements": "O O O O Si O O Si Si Si O O Si O O O O Si Si O O O O O Si Si O Si O O O O O Si Si Si O Si Si Si Si O O O O O O Si O O O O O O O O O O Si Si Si O O Si O O Si O O O Si O O O Hf O O Hf O O O Hf O O Hf O Hf Hf O O O O Hf Hf Hf O O O Hf Hf O O O O O O O Hf Hf Hf Hf O O Hf Hf O O O O Hf O O Hf Hf O Hf O Hf O O O Hf O O O O O O Hf O O O O O In Ti Ti O O O O Ti O In O O O O O O In In O O Ti O", "tags": "0100101111100111011011101001101010000000011100100110101000010000011011102121121212222122211211122112222222111111122211111211211212121212222212111111111111111111111111", "positions_angstrom": [[6.782, 2.084, 7.473], [7.206, 7.689, 10.623], [2.41, 1.189, 8.27], [6.141, 0.869, 5.233], [2.061, 6.122, 11.822], [6.708, 7.78, 6.501], [2.815, 1.971, 17.406], [8.322, 6.369, 14.729], [10.368, 5.081, 9.757], [1.374, 9.89, 13.375], [4.06, 2.719, 12.698], [4.824, 8.987, 5.354], [7.979, 6.825, 6.919], [5.874, 4.468, 11.954], [4.776, 6.162, 9.707], [1.116, 5.708, 10.582], [10.348, 5.186, 8.155], [2.259, 0.608, 9.758], [8.554, 7.342, 9.849], [9.706, 1.882, 7.875], [1.131, 1.371, 10.65], [4.591, 9.213, 10.652], [9.68, 8.353, 10.422], [5.014, 4.557, 7.67], [5.0, 0.269, 10.864], [10.426, 5.354, 6.539], [1.465, 5.712, 6.087], [0.217, 2.533, 11.351], [2.01, 9.524, 9.398], [2.702, 5.34, 8.365], [10.292, 3.532, 10.165], [10.083, 3.88, 5.983], [1.227, 3.259, 12.438], [9.359, 0.531, 8.71], [7.016, 2.098, 5.86], [4.957, 0.007, 5.961], [5.346, 5.989, 5.411], [6.513, 0.741, 8.33], [1.21, 9.049, 7.993], [5.143, 7.518, 6.021], [9.977, 2.309, 6.329], [5.154, 7.987, 12.765], [7.388, 5.51, 15.746], [1.28, 6.378, 13.202], [9.336, 6.486, 6.044], [7.905, 10.429, 8.348], [3.564, 0.965, 10.64], [2.366, 6.455, 7.238], [0.948, 1.643, 5.994], [2.887, 9.58, 12.837], [6.052, 0.957, 9.86], [7.331, 5.355, 7.109], [1.114, 9.183, 14.801], [8.602, 1.874, 5.52], [4.047, 3.674, 10.084], [1.222, 7.476, 7.783], [6.362, 3.542, 5.46], [3.753, 7.246, 6.884], [2.174, 0.802, 6.674], [3.829, 8.577, 11.948], [5.979, 4.816, 6.39], [10.334, 9.829, 8.268], [5.356, 10.391, 7.559], [4.13, 4.898, 8.986], [1.809, 9.721, 6.646], [2.834, 7.468, 11.4], [4.349, 3.967, 11.67], [3.577, 0.885, 5.853], [9.337, 0.492, 10.328], [3.294, 5.102, 12.141], [9.499, 9.688, 11.292], [8.545, 7.534, 8.239], [7.613, 5.691, 21.907], [9.205, 1.65, 19.839], [2.361, 6.81, 22.204], [5.822, 1.706, 16.282], [0.563, 3.469, 17.768], [9.363, 1.559, 22.205], [6.704, 3.116, 14.419], [7.611, 8.217, 21.715], [7.905, 0.305, 17.607], [4.111, 4.226, 23.304], [4.103, 2.97, 21.72], [5.861, 8.183, 23.666], [2.361, 1.561, 22.205], [5.802, 3.44, 18.412], [5.863, 6.809, 22.198], [4.11, 9.476, 23.302], [2.364, 5.376, 23.733], [0.277, 7.712, 17.753], [6.453, 8.817, 18.937], [0.608, 8.217, 21.717], [7.641, 7.174, 19.601], [2.687, 4.076, 16.909], [3.9, 5.986, 19.572], [5.864, 5.375, 23.727], [0.609, 2.967, 21.722], [9.006, 9.109, 19.622], [6.363, 3.834, 16.364], [5.862, 1.559, 22.203], [9.362, 2.932, 23.675], [2.359, 8.183, 23.673], [5.861, 0.123, 23.73], [2.362, 0.125, 23.731], [4.111, 0.444, 21.911], [7.611, 2.967, 21.719], [5.782, 6.545, 20.151], [2.134, 0.482, 16.116], [7.606, -0.079, 19.497], [0.721, 1.494, 19.085], [4.218, 2.088, 19.139], [2.412, 1.808, 20.068], [4.469, 4.242, 16.128], [0.611, 9.472, 23.302], [7.612, 9.471, 23.3], [9.362, 0.122, 23.732], [3.326, 4.223, 18.836], [2.677, 9.208, 16.819], [9.522, 6.799, 20.16], [0.442, 8.253, 19.624], [2.237, 6.967, 20.051], [7.612, 0.442, 21.913], [1.074, 7.58, 16.08], [7.555, 3.315, 19.393], [9.361, 8.18, 23.67], [4.511, 8.928, 17.854], [4.115, 6.978, 17.96], [7.613, 4.225, 23.3], [6.174, 1.571, 20.038], [9.36, 5.374, 23.729], [5.551, 9.276, 16.274], [0.612, 4.224, 23.306], [1.018, 10.118, 19.173], [5.86, 2.934, 23.671], [5.596, 0.277, 12.386], [0.612, 0.44, 21.912], [0.614, 5.689, 21.913], [2.36, 2.934, 23.677], [9.364, 6.808, 22.2], [4.103, 8.219, 21.717], [7.772, 5.206, 19.085], [4.111, 5.693, 21.912], [8.198, 3.037, 17.428], [7.549, 7.707, 14.163], [5.874, 6.433, 11.355], [6.85, 9.135, 13.264], [2.386, 2.395, 13.635], [4.364, 0.204, 18.66], [0.297, 9.689, 12.236], [1.787, 5.738, 16.099], [9.003, 5.823, 10.231], [6.7, 0.162, 16.283], [8.186, 9.618, 12.228], [8.287, 3.482, 13.256], [1.239, 0.932, 13.928], [7.078, 0.027, 14.468], [0.292, 1.083, 16.904], [3.502, 1.162, 14.772], [9.815, 6.756, 15.331], [9.388, 2.196, 12.211], [5.396, 1.574, 14.03], [0.473, 4.975, 14.378], [1.95, 3.388, 15.03], [9.732, 3.422, 15.02], [9.862, 2.73, 16.686], [8.794, 5.449, 13.435]]}, "run_times": ["melt and quench of 2 cells with the learned potential PET-MAD, 64 runs (166 atoms): 2,006 to 6,057 s each on 4 vCPUs (AMD EPYC, Intel Xeon).", "r²SCAN relaxation, 127 runs (166 atoms): 87 to 971 s each on 16 vCPUs (AMD EPYC, Intel Xeon).", "HSE06 single point, 4 runs (166 atoms): 554 to 1,938 s each on 16 vCPUs (AMD EPYC, Intel Xeon)."]}